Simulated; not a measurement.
{"formula": "Sr3Ag2Sn2", "space_group": "Pbcm", "property": "Mössbauer parameters", "of": {"nucleus": "119Sn"}, "method": {"name": "r²SCAN", "program": "dft", "known_error": "In our tests its isomer shifts missed 27 measured ones by 0.12 mm/s on average, and its splittings were typically a quarter off, and too large for tin(II)."}, "notes": ["The parameters are for atoms at rest. Velocities are for the γ ray of 23.87 keV. The splitting has the sign of eQVzz, for the excited level's tabulated quadrupole moment Q of −132 mb (Stone, IAEA, INDC(NDS)-0833, 2021). A site's number counts its element's sites in the structure's order.", "The isomer shift is against CaSnO₃ or SnO₂, from the density at the nucleus by a straight line that is fitted to the measured shifts of 27 sites. How well it ranks similar crystals hasn't been tested.", "Spin–orbit coupling is left out, which can move the gradients at and beside Sn. In our tests it moved some heavy elements' by next to nothing, and Bi's in Bi₂Se₃ by over half."], "caution": "The crystal's structure or ground state is in some doubt; see the notes after the results.", "structure": {"cell": {"a": 6.177, "b": 9.069, "c": 14.947}, "sites": [["Sr", "4d", 0.1554, 0.2472, 0.25], ["Sr", "8e", 0.3647, 0.6085, 0.1041], ["Ag", "8e", 0.1133, 0.5394, 0.5884], ["Sn", "4c", 0.1687, 0.25, 0], ["Sn", "4d", 0.3378, 0.897, 0.25]], "relaxed_in": "r²SCAN", "starting_structure": "a calculated one from the Alexandria database"}, "values": {"sites": {"Sn1": {"isomer_shift_mm_per_s": 1.77, "quadrupole_splitting_mm_per_s": -0.59, "Vzz_1e21_V_per_m2": 6.73, "asymmetry": 0.63, "Vzz_axis": "along b"}, "Sn2": {"isomer_shift_mm_per_s": 1.86, "quadrupole_splitting_mm_per_s": 1.18, "Vzz_1e21_V_per_m2": -13.8, "asymmetry": 0.41, "Vzz_axis": "at 90° to its shortest bond (to Ag)"}}, "mean_isomer_shift_mm_per_s": 1.81}, "ground_state": {"method": "r²SCAN", "program": "dft", "energy_above_hull_meV_per_atom": 6, "magnetic_order": "none"}, "notes_on_the_results": {"notes": ["By Löwdin's projections, Sn1's valence shell holds 1.40 s and 3.43 p electrons, of which the p orbital along the axis of Vzz holds 1.10 electrons, and the two across it 1.17 each on average; Sn2's valence shell holds 1.34 s and 3.37 p electrons, of which the p orbital along the axis of Vzz holds 1.21 electrons, and the two across it 1.08 each on average. These counts move charge from anions to cations, so they compare only between sites with like neighbours, and to about 0.03 electron. In our tests an imbalance of under 0.2 electron followed the gradient poorly. In a few test crystals an s electron was worth about +3.6 mm/s of shift, and a p electron −0.4.", "The remaining notes are on the crystal's structure and ground state.", "The ground state's bands, in r²SCAN, touch or overlap only slightly, and that functional can close a real gap."]}, "run_times": {"this_property": ["r²SCAN single point with electric field gradients, 2 runs (28 atoms): 18 s (60 k-points) and 31 s (126 k-points) on 16 vCPUs (Intel Xeon).", "r²SCAN single point (28 atoms, 120 k-points): 74 s on 16 vCPUs (Intel Xeon).", "Together these used 33 vCPU-minutes."]}}